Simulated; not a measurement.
{"formula": "ZnAs2", "space_group": "P2_1/c", "property": "point defect", "of": {"defect": "As vacancy", "site": ["As", "4e", 0.3852, 0.5759, 0.7194]}, "method": {"name": "DD-RSH-CAM supercell at one k-point, with the atoms held where r²SCAN left them after a search in PBEsol, and corrected for its size", "program": "VASP 6.6.1, with our DFT code for the band gap and the permittivities, and pydefect 0.10.1 for the correction", "known_error": "This sort of defect wasn't checked systematically, but donors' levels deeper than 0.1 eV were 0.4 eV from measured ones on average, and anion vacancies' 0.2 eV."}, "notes": ["Those differ slightly, which adds to the error of any difference between the runs, and can by itself fail a check."], "caution": "Some of these results are doubtful; see the notes after them.", "structure": {"cell": {"a": 9.274, "b": 7.69, "c": 8.015, "beta": 102.48}, "sites": [["Zn", "4e", 0.0817, 0.2493, 0.3946], ["Zn", "4e", 0.3888, 0.6002, 0.2232], ["As", "4e", 0.067, 0.7442, 0.8924], ["As", "4e", 0.2377, 0.5127, 0.4329], ["As", "4e", 0.2434, 0.5082, 0.9364], ["As", "4e", 0.3852, 0.5759, 0.7194]], "relaxed_in": "r²SCAN", "starting_structure": "a measured one from the Crystallography Open Database"}, "values": {"host_band_gap_eV": 0.93, "stable_charges": [1, 0], "further_charges_may_be_stable": true, "transition_levels": [{"charges": "+1/0", "above_valence_band_eV": 0.47, "below_conduction_band_eV": 0.46}]}, "ground_state": {"method": "r²SCAN", "program": "our DFT code", "energy_above_hull_meV_per_atom": 0, "magnetic_order": "none"}, "notes_on_the_results": {"notes": ["Charges from +3 to −1 were calculated, in a supercell of 48 atoms whose images lie 10.9 Å apart. There, at one mean-value k-point, away from Γ, VASP relaxed 15 defect structures with PBEsol, and then, with r²SCAN, the best at each charge that the defect held. A relaxation stops, often at its first step in the second functional, once it is predicted to gain under 4 meV more in the first or 8 meV in the second, and that gain is counted. One that runs out of steps may have up to 50 meV left. The size correction (after Kumagai and Oba) uses a static permittivity of 11.2 to 12.5 by axis, from our DFT code's perturbation theory with r²SCAN. That functional gives this crystal a direct gap of only 0.52 eV, so the permittivity is a rough one, from a coarse k-mesh that avoids the points of high symmetry. Of three sites it is on the one that is lowest at a charge of +1, by 0.27 and 0.50 eV in PBEsol. Its other charges were started only there, and on another site its levels may differ. Of the four sites that As has, only three were calculated.", "VASP then ran DD-RSH-CAM on two of the defect's structures and on the perfect cell, with the atoms held. Those are the states that were stable in r²SCAN or might become so, and the hybrid hasn't tested any other charge. The valence-band top is the perfect cell's highest level, moved by r²SCAN's step from its k-point to the true top, and the gap of 0.9 eV is DD-RSH-CAM's by our DFT code. DD-RSH-CAM's share of exact exchange falls from 100% at short range to 9% at long range, which is the inverse of the crystal's electronic permittivity, and is half way between at 0.4 Å.", "As the Fermi level rises through the gap, the defect's charge seems to go from +1 to 0. (+1/0) lies 0.47 eV above the valence-band top and 0.46 eV below the conduction-band bottom. No negative state was found to be stable in the gap.", "Counting from the valence-band top, the study from r²SCAN's energies, in HSE06's gap of 0.9 eV, has (+1/0) shallow, about 0.017 eV from the conduction-band bottom by a hydrogen-like model.", "At a charge of +1, its 2 nearest Zn (at first 2.45 to 2.49 Å away) move by 0.2 to 0.5 Å outwards, and its 2 nearest As (at first 2.45 Å away) move about 0.2 Å inwards. At a charge of 0, with one unpaired electron and 48% of the atoms' spin on two As, its 2 nearest Zn (at first 2.45 to 2.49 Å away) move by 0.2 to 0.5 Å outwards, and its 2 nearest As (at first 2.45 Å away) move about 0.2 Å inwards.", "The study in r²SCAN has these doubts, which the hybrid hasn't tested. A separate search, for the crystal's doping limits, found this defect lower, with a formation energy at the valence-band top of 2.38 eV at a charge of −1 and 3.73 eV at −2, though perhaps on another site. So a stable charge or a level may be missing or wrong here.", "The remaining notes are on the crystal's structure and ground state.", "At its size, the gap in r²SCAN is typically 20 to 40% too narrow, by our tests, and can be under half the real one."]}, "run_times": {"this_property": ["Our DFT code, r²SCAN DFPT permittivity and Born charges with their ground state (24 atoms, 72 k-points, further k-points of its own for the field's response): 11 min on 16 vCPUs (AMD EPYC).", "Our DFT code, RPA@r²SCAN dielectric matrix at one q-point with its ground state (24 atoms, 1 k-point, 2,328 empty bands, 100 eV screening cutoff): 48 s on 16 vCPUs (AMD EPYC).", "Our DFT code, DD-RSH-CAM single point (24 atoms, 30 k-points): 3.9 min on 32 vCPUs (AMD EPYC).", "Our DFT code, DD-RSH-CAM's screened stand-in single point with band energies (24 atoms, 30 k-points, bands at 2 k-points): 5.0 min on 32 vCPUs (AMD EPYC).", "Our DFT code, r²SCAN single point (24 atoms, 3×3×3 k-mesh): 22 s on 4 vCPUs (AMD EPYC).", "Our DFT code, HSE06 single point with band energies (24 atoms, 30 k-points, bands at 2 k-points): 3.9 min on 32 vCPUs (AMD EPYC).", "Our DFT code, r²SCAN single point with band energies (24 atoms, 36 k-points, bands at 4 k-points): 10 s on 16 vCPUs (AMD EPYC).", "Our DFT code, r²SCAN DFPT permittivity and Born charges with their ground state (24 atoms, 18 k-points): 9.9 min on 16 vCPUs (AMD EPYC).", "Our DFT code, r²SCAN DFPT Γ-point phonons with their ground state (24 atoms, 18 k-points): 60 min on 16 vCPUs (AMD EPYC).", "pydefect, finite-size charge corrections, 15 runs: 2 to 3 s each on 4 vCPUs (AMD EPYC), summing to 33 s.", "Its runs, timed or not, include those on the perfect crystal, and the semilocal search for the defect's structures."]}}